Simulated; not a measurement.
{"series": "Responses to fields and strains: AlN with 12 Y on cation sites, in a cell of 48 formula units, stress-free", "what_changes": "the dopants' arrangement", "about": "These values are gathered from the members' own records, and the series may have further members that aren't given here. A pair of members is compared in the methods that have both. The methods disagree on it if two put it in opposite orders, each by more than any stated margin, and it's otherwise too close to tell if one is within that margin. Signs are counted likewise. A percentage is null where the mean size is within the margin. Agreement between methods doesn't show that they're right.", "quantities": [{"quantity": "the wurtzite phase's static permittivity along c", "methods_and_checks": ["DFT, for one domain at 0 K, from structures that the learned potential PET-MAD proposed. Each functional has its own relaxations. Against measurements, the static permittivity of stress-free cells in r²SCAN+rVV10 had errors of −35 to +15% (9 values) in AlN and its alloys."], "members": [{"member": "in quasi-random arrangement 1", "r²SCAN+rVV10": 12.49, "r²SCAN": 12.56, "PBEsol": 13.34, "LDA": 13.04, "HSE06": 12.49}, {"member": "in quasi-random arrangement 2", "r²SCAN+rVV10": 12.2, "r²SCAN": 12.24, "PBEsol": 13.0, "LDA": 12.71, "HSE06": 12.15}, {"member": "in quasi-random arrangement 3", "r²SCAN+rVV10": 12.12, "r²SCAN": 12.16, "PBEsol": 12.95, "LDA": 12.64, "HSE06": 12.06}, {"member": "in quasi-random arrangement 4", "r²SCAN+rVV10": 12.58, "r²SCAN": 12.66, "PBEsol": 13.39, "LDA": 13.07, "HSE06": 12.59}, {"member": "filling adjacent basal planes in turn", "note": "Its own record lists a doubt. In r²SCAN+rVV10, r²SCAN, PBEsol, LDA and HSE06 the wurtzite cell would deform if it were wholly free, so its permittivity is only that of a held cell.", "r²SCAN": 10.15, "PBEsol": 10.95, "LDA": 10.75, "HSE06": 9.92}, {"member": "confined to every second basal plane", "r²SCAN+rVV10": 10.49, "r²SCAN": 10.54, "PBEsol": 11.27, "LDA": 11.01, "HSE06": 10.44}, {"member": "filling whole columns along c", "r²SCAN+rVV10": 11.88, "r²SCAN": 11.94, "PBEsol": 12.63, "LDA": 12.34, "HSE06": 11.89}]}, {"quantity": "the wurtzite phase's e33, in C/m²", "methods_and_checks": ["DFT, for one domain at 0 K, from structures that the learned potential PET-MAD proposed. Each functional has its own relaxations. Against measurements, the constants e of stress-free cells in r²SCAN+rVV10 had errors of −13 to +24% (14 values) in AlN and its alloys."], "members": [{"member": "in quasi-random arrangement 1", "r²SCAN+rVV10": 1.92, "r²SCAN": 1.86, "PBEsol": 2.05, "LDA": 2.13, "HSE06": 1.94}, {"member": "in quasi-random arrangement 2", "r²SCAN+rVV10": 1.97, "r²SCAN": 1.91, "PBEsol": 2.09, "LDA": 2.17, "HSE06": 2.0}, {"member": "in quasi-random arrangement 3", "r²SCAN+rVV10": 1.91, "r²SCAN": 1.86, "PBEsol": 2.03, "LDA": 2.09, "HSE06": 1.94}, {"member": "in quasi-random arrangement 4", "r²SCAN+rVV10": 1.96, "r²SCAN": 1.89, "PBEsol": 2.1, "LDA": 2.17, "HSE06": 2.0}, {"member": "filling adjacent basal planes in turn", "note": "No value in r²SCAN+rVV10. It's unstable against some strain, so nothing that rests on its stiffness is given."}, {"member": "confined to every second basal plane", "r²SCAN+rVV10": 1.44, "r²SCAN": 1.39, "PBEsol": 1.55, "LDA": 1.61, "HSE06": 1.47}, {"member": "filling whole columns along c", "r²SCAN+rVV10": 1.81, "r²SCAN": 1.76, "PBEsol": 1.93, "LDA": 1.99, "HSE06": 1.86}], "agreement": {"margin": 0.015, "all methods": {"on_each_member's_sign": {"agree": 6, "disagree": 0}, "on_each_pair's_order": {"agree": 13, "disagree": 0, "too_close_to_tell": 2}}, "r²SCAN against r²SCAN+rVV10": {"on_each_member's_sign": {"agree": 6, "disagree": 0}, "on_each_pair's_order": {"agree": 13, "disagree": 0, "too_close_to_tell": 2}, "mean_difference": -0.0567, "mean_absolute_difference_as_percent_of_the_mean_size": 3.1, "mean_absolute_difference_in_changes_between_members_as_percent_of_their_mean_size": 4.5}, "PBEsol against r²SCAN+rVV10": {"on_each_member's_sign": {"agree": 6, "disagree": 0}, "on_each_pair's_order": {"agree": 13, "disagree": 0, "too_close_to_tell": 2}, "mean_difference": 0.123, "mean_absolute_difference_as_percent_of_the_mean_size": 6.7, "mean_absolute_difference_in_changes_between_members_as_percent_of_their_mean_size": 5.8}, "LDA against r²SCAN+rVV10": {"on_each_member's_sign": {"agree": 6, "disagree": 0}, "on_each_pair's_order": {"agree": 13, "disagree": 0, "too_close_to_tell": 2}, "mean_difference": 0.192, "mean_absolute_difference_as_percent_of_the_mean_size": 10.4, "mean_absolute_difference_in_changes_between_members_as_percent_of_their_mean_size": 10.0}, "HSE06 against r²SCAN+rVV10": {"on_each_member's_sign": {"agree": 6, "disagree": 0}, "on_each_pair's_order": {"agree": 13, "disagree": 0, "too_close_to_tell": 2}, "mean_difference": 0.0333, "mean_absolute_difference_as_percent_of_the_mean_size": 1.8, "mean_absolute_difference_in_changes_between_members_as_percent_of_their_mean_size": 5.8}}}, {"quantity": "the wurtzite phase's d33 with its plane clamped, in pm/V", "methods_and_checks": ["DFT, for one domain at 0 K, from structures that the learned potential PET-MAD proposed. Each functional has its own relaxations. Against measurements, the constants d of stress-free cells in r²SCAN+rVV10 had errors of −22 to +28% (9 values) in AlN and its alloys."], "members": [{"member": "in quasi-random arrangement 1", "r²SCAN+rVV10": 7.3, "r²SCAN": 7.11, "PBEsol": 8.56, "LDA": 8.47, "HSE06": 7.49}, {"member": "in quasi-random arrangement 2", "r²SCAN+rVV10": 7.87, "r²SCAN": 7.61, "PBEsol": 9.13, "LDA": 9.05, "HSE06": 8.06}, {"member": "in quasi-random arrangement 3", "r²SCAN+rVV10": 7.5, "r²SCAN": 7.32, "PBEsol": 8.71, "LDA": 8.55, "HSE06": 7.74}, {"member": "in quasi-random arrangement 4", "r²SCAN+rVV10": 7.78, "r²SCAN": 7.54, "PBEsol": 9.16, "LDA": 9.03, "HSE06": 8.06}, {"member": "filling adjacent basal planes in turn", "note": "No value in r²SCAN+rVV10. It's unstable against some strain, so nothing that rests on its stiffness is given."}, {"member": "confined to every second basal plane", "r²SCAN+rVV10": 5.19, "r²SCAN": 5.02, "PBEsol": 6.12, "LDA": 6.05, "HSE06": 5.41}, {"member": "filling whole columns along c", "r²SCAN+rVV10": 6.35, "r²SCAN": 6.21, "PBEsol": 7.47, "LDA": 7.33, "HSE06": 6.65}], "agreement": {"margin": 0.05, "all methods": {"on_each_member's_sign": {"agree": 6, "disagree": 0}, "on_each_pair's_order": {"agree": 14, "disagree": 0, "too_close_to_tell": 1}}, "r²SCAN against r²SCAN+rVV10": {"on_each_member's_sign": {"agree": 6, "disagree": 0}, "on_each_pair's_order": {"agree": 15, "disagree": 0}, "mean_difference": -0.197, "mean_absolute_difference_as_percent_of_the_mean_size": 2.8, "mean_absolute_difference_in_changes_between_members_as_percent_of_their_mean_size": 4.6}, "PBEsol against r²SCAN+rVV10": {"on_each_member's_sign": {"agree": 6, "disagree": 0}, "on_each_pair's_order": {"agree": 14, "disagree": 0, "too_close_to_tell": 1}, "mean_difference": 1.19, "mean_absolute_difference_as_percent_of_the_mean_size": 17.1, "mean_absolute_difference_in_changes_between_members_as_percent_of_their_mean_size": 15.2}, "LDA against r²SCAN+rVV10": {"on_each_member's_sign": {"agree": 6, "disagree": 0}, "on_each_pair's_order": {"agree": 14, "disagree": 0, "too_close_to_tell": 1}, "mean_difference": 1.08, "mean_absolute_difference_as_percent_of_the_mean_size": 15.5, "mean_absolute_difference_in_changes_between_members_as_percent_of_their_mean_size": 14.9}, "HSE06 against r²SCAN+rVV10": {"on_each_member's_sign": {"agree": 6, "disagree": 0}, "on_each_pair's_order": {"agree": 14, "disagree": 0, "too_close_to_tell": 1}, "mean_difference": 0.237, "mean_absolute_difference_as_percent_of_the_mean_size": 3.4, "mean_absolute_difference_in_changes_between_members_as_percent_of_their_mean_size": 4.7}}}, {"quantity": "the wurtzite phase's thickness coupling kt², in %", "methods_and_checks": ["DFT, for one domain at 0 K, from structures that the learned potential PET-MAD proposed. Each functional has its own relaxations. Against measurements, the coupling of stress-free cells in r²SCAN+rVV10 had errors of −4 to +94% (7 values) in AlN and its alloys."], "members": [{"member": "in quasi-random arrangement 1", "r²SCAN+rVV10": 11.2, "r²SCAN": 10.7, "PBEsol": 13.0, "LDA": 13.5, "HSE06": 11.6}, {"member": "in quasi-random arrangement 2", "r²SCAN+rVV10": 12.6, "r²SCAN": 11.8, "PBEsol": 14.2, "LDA": 14.8, "HSE06": 13.0}, {"member": "in quasi-random arrangement 3", "r²SCAN+rVV10": 11.8, "r²SCAN": 11.2, "PBEsol": 13.4, "LDA": 13.8, "HSE06": 12.3}, {"member": "in quasi-random arrangement 4", "r²SCAN+rVV10": 12.0, "r²SCAN": 11.3, "PBEsol": 14.0, "LDA": 14.5, "HSE06": 12.6}, {"member": "filling adjacent basal planes in turn", "note": "No value in r²SCAN+rVV10. It's unstable against some strain, so nothing that rests on its stiffness is given."}, {"member": "confined to every second basal plane", "r²SCAN+rVV10": 7.4, "r²SCAN": 6.9, "PBEsol": 8.7, "LDA": 9.1, "HSE06": 7.9}, {"member": "filling whole columns along c", "r²SCAN+rVV10": 9.8, "r²SCAN": 9.4, "PBEsol": 11.4, "LDA": 11.8, "HSE06": 10.5}], "agreement": {"margin": 0.15, "all methods": {"on_each_member's_sign": {"agree": 6, "disagree": 0}, "on_each_pair's_order": {"agree": 14, "disagree": 0, "too_close_to_tell": 1}}, "r²SCAN against r²SCAN+rVV10": {"on_each_member's_sign": {"agree": 6, "disagree": 0}, "on_each_pair's_order": {"agree": 14, "disagree": 0, "too_close_to_tell": 1}, "mean_difference": -0.583, "mean_absolute_difference_as_percent_of_the_mean_size": 5.4, "mean_absolute_difference_in_changes_between_members_as_percent_of_their_mean_size": 8.1}, "PBEsol against r²SCAN+rVV10": {"on_each_member's_sign": {"agree": 6, "disagree": 0}, "on_each_pair's_order": {"agree": 15, "disagree": 0}, "mean_difference": 1.65, "mean_absolute_difference_as_percent_of_the_mean_size": 15.3, "mean_absolute_difference_in_changes_between_members_as_percent_of_their_mean_size": 12.3}, "LDA against r²SCAN+rVV10": {"on_each_member's_sign": {"agree": 6, "disagree": 0}, "on_each_pair's_order": {"agree": 15, "disagree": 0}, "mean_difference": 2.12, "mean_absolute_difference_as_percent_of_the_mean_size": 19.6, "mean_absolute_difference_in_changes_between_members_as_percent_of_their_mean_size": 15.4}, "HSE06 against r²SCAN+rVV10": {"on_each_member's_sign": {"agree": 6, "disagree": 0}, "on_each_pair's_order": {"agree": 15, "disagree": 0}, "mean_difference": 0.517, "mean_absolute_difference_as_percent_of_the_mean_size": 4.8, "mean_absolute_difference_in_changes_between_members_as_percent_of_their_mean_size": 6.3}}}, {"quantity": "the wurtzite phase's C33, in GPa", "methods_and_checks": ["DFT, for one domain at 0 K, from structures that the learned potential PET-MAD proposed. Each functional has its own relaxations. Against measurements, the stiffness of stress-free cells in r²SCAN+rVV10 had errors of −16 to +14% (19 values) in AlN and its alloys."], "members": [{"member": "in quasi-random arrangement 1", "r²SCAN+rVV10": 263.0, "r²SCAN": 262.0, "PBEsol": 240.0, "LDA": 251.0, "HSE06": 260.0}, {"member": "in quasi-random arrangement 2", "r²SCAN+rVV10": 251.0, "r²SCAN": 251.0, "PBEsol": 229.0, "LDA": 239.0, "HSE06": 248.0}, {"member": "in quasi-random arrangement 3", "r²SCAN+rVV10": 255.0, "r²SCAN": 254.0, "PBEsol": 233.0, "LDA": 245.0, "HSE06": 251.0}, {"member": "in quasi-random arrangement 4", "r²SCAN+rVV10": 252.0, "r²SCAN": 251.0, "PBEsol": 230.0, "LDA": 241.0, "HSE06": 248.0}, {"member": "filling adjacent basal planes in turn", "note": "No value in r²SCAN+rVV10. It's unstable against some strain, so nothing that rests on its stiffness is given."}, {"member": "confined to every second basal plane", "r²SCAN+rVV10": 277.0, "r²SCAN": 276.0, "PBEsol": 254.0, "LDA": 266.0, "HSE06": 273.0}, {"member": "filling whole columns along c", "r²SCAN+rVV10": 285.0, "r²SCAN": 284.0, "PBEsol": 259.0, "LDA": 272.0, "HSE06": 280.0}], "agreement": {"margin": 1.5, "all methods": {"on_each_member's_sign": {"agree": 6, "disagree": 0}, "on_each_pair's_order": {"agree": 14, "disagree": 0, "too_close_to_tell": 1}}, "r²SCAN against r²SCAN+rVV10": {"on_each_member's_sign": {"agree": 6, "disagree": 0}, "on_each_pair's_order": {"agree": 14, "disagree": 0, "too_close_to_tell": 1}, "mean_difference": -0.833, "mean_absolute_difference_as_percent_of_the_mean_size": 0.3, "mean_absolute_difference_in_changes_between_members_as_percent_of_their_mean_size": 2.0}, "PBEsol against r²SCAN+rVV10": {"on_each_member's_sign": {"agree": 6, "disagree": 0}, "on_each_pair's_order": {"agree": 14, "disagree": 0, "too_close_to_tell": 1}, "mean_difference": -23.0, "mean_absolute_difference_as_percent_of_the_mean_size": 8.7, "mean_absolute_difference_in_changes_between_members_as_percent_of_their_mean_size": 9.5}, "LDA against r²SCAN+rVV10": {"on_each_member's_sign": {"agree": 6, "disagree": 0}, "on_each_pair's_order": {"agree": 14, "disagree": 0, "too_close_to_tell": 1}, "mean_difference": -11.5, "mean_absolute_difference_as_percent_of_the_mean_size": 4.4, "mean_absolute_difference_in_changes_between_members_as_percent_of_their_mean_size": 7.5}, "HSE06 against r²SCAN+rVV10": {"on_each_member's_sign": {"agree": 6, "disagree": 0}, "on_each_pair's_order": {"agree": 14, "disagree": 0, "too_close_to_tell": 1}, "mean_difference": -3.83, "mean_absolute_difference_as_percent_of_the_mean_size": 1.5, "mean_absolute_difference_in_changes_between_members_as_percent_of_their_mean_size": 5.1}}}]}